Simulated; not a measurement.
{"material": "amorphous SiO₂/largely crystalline HfO₂ with an oxide layer of 75% Ce and 25% V", "family": "dipole layers between amorphous silica and largely crystalline hafnia", "design": {"dopant": "V", "codopant": "Ce", "share": 75}, "added_cations_1e14_per_cm2": {"Ce": 5.44, "V": 1.81}, "method": "Learned potentials made this structure. NEP89 quenched the two films, and PET-MAD relaxed them, and then, with every mass set to 25 u, melted the middle of the stack at 5000 K, held it at 3200 K for 4.5 ps, cooled it to 1400 K in 9 ps and then to 100 K, and relaxed it. r²SCAN at 500 eV (PAW, Γ point, dipole correction) then relaxed it for up to 12 steps, towards 0.12 eV/Å. Atoms tagged 0 stayed where the potentials put them, and those tagged 2 moved as one body. The undoped stacks' and crystalline oxides' values were calculated beforehand in the DFT code, with the same PAW files. A threshold shift is the vacuum step of a blank, which is the same stack with a layer of HfO₂, less this stack's.", "check_against_measurements": "This method missed its check: for six elements, differences between mean shifts were 0.32 V off, where 0.25 was allowed and predicting no change gives 0.44. That supports a large change's direction, and not its size. The other quantities are unchecked. No measured shift was compared for Ce. No measured shift was compared for V.", "limits": "There is no silicon channel, gate metal or fixed charge, and the layer was put at the interface by hand. The potentials have no explicit long-range electrostatics. PET-MAD's energies favour large dipoles more than r²SCAN's do, so it probably exaggerates differences between layers. The slab's free faces can set its gap. The melt's height is fixed by an assumed volume for each oxide, which the added thickness mostly repeats.", "note": "This is one small glass. Its step scatters from glass to glass by 0.6 to 1.2 V, depending on the layer, so only the mean of many is a prediction. A state's shares are as the DFT code divides it among the atoms, and another division would give other shares.", "zero_of_the_shifts": "The blank only adds HfO₂ to HfO₂, which should shift nothing, yet its vacuum step lies 0.26 ± 0.05 V from that of the stack with no layer, for an unknown cause. So the zero of these shifts is unsure by about that much, and those from the blank were mostly more negative than the measured ones.", "threshold_shift_of_all_cells_V": {"mean": -0.461, "standard_error": 0.061, "cells": 122, "mean_from_the_stack_with_no_layer": -0.198}, "r2SCAN": {"vacuum_step_hafnia_less_silica_eV": -1.373, "slab_gap_eV": 1.272, "highest_filled_state_shares": {"O": 0.92, "Si": 0.0, "Hf": 0.04, "Ce": 0.04, "V": 0.0}, "lowest_empty_state_shares": {"O": 0.04, "Si": 0.0, "Hf": 0.0, "Ce": 0.96, "V": 0.0}, "threshold_shift_V": 0.606, "largest_force_left_eV_per_angstrom": 0.545, "dopants": {"Ce": {"effective_coordination_number": 4.97, "oxygen_bond_angstrom": 2.239, "share_of_its_oxygens_on_Si": 0.63, "share_of_its_oxygens_on_Hf": 0.26}, "V": {"effective_coordination_number": 4.24, "oxygen_bond_angstrom": 1.747, "share_of_its_oxygens_on_Si": 0.12, "share_of_its_oxygens_on_Hf": 0.5}}, "Si_O_Si_bridges": 38, "oxygens_on_one_Si": 20, "O_O_bonds": 0}, "structure_from_the_learned_potentials": {"cell_angstrom": [10.5, 10.5, 30.0], "elements": "O Si Si O O Si Si O O Si O O O O O O Si Si O O O O O Si O O O O O Si O O Si Si Si O O O O O Si O Si O O Si O Si O O O O O O Si Si Si O Si O Si O O O O O Si Si Si O O O O O Hf O O O O O Hf O Hf O Hf O O O O Hf O O O O O Hf O Hf Hf O Hf O O Hf Hf O O O O Hf O O Hf O O Hf Hf O Hf Hf O Hf Hf O O O Hf O O O O Hf O Hf O O Hf Hf O O O O O O O O O O O Ce O O Ce Ce O O O Ce Ce O O O V Ce O O O V O", "tags": "1000100101101101111100110000111110100111001011001001100111001011001001112222122121212212112222211222212112121122122112121111112121122112221111111111111111111111111111111", "positions_angstrom": [[0.942, 3.687, 10.699], [0.858, 0.258, 6.773], [0.683, 7.931, 6.425], [0.767, 7.976, 8.055], [4.724, 5.538, 13.316], [5.648, 7.048, 6.68], [1.409, 3.101, 6.838], [3.046, 2.857, 13.451], [6.904, 7.275, 5.627], [3.476, 10.433, 16.338], [10.387, 8.93, 12.671], [8.52, 2.298, 8.301], [2.495, 5.249, 18.597], [0.289, 8.049, 16.909], [2.857, 6.079, 8.145], [4.151, 7.027, 10.249], [1.901, 8.396, 16.924], [8.011, 9.199, 16.376], [6.879, 5.822, 11.539], [2.182, 9.017, 10.186], [10.346, 3.455, 6.58], [1.143, 9.414, 5.891], [4.206, 9.118, 17.077], [9.338, 9.107, 11.461], [4.306, 6.373, 6.024], [8.108, 4.556, 7.079], [7.948, 8.412, 7.712], [8.141, 2.042, 5.827], [8.108, 10.172, 11.636], [7.768, 2.66, 9.699], [8.64, 7.671, 11.296], [1.928, 6.479, 10.749], [1.474, 2.461, 13.714], [8.178, 8.204, 6.091], [6.68, 0.047, 10.934], [1.36, 10.481, 8.296], [1.685, 6.778, 5.897], [8.576, 6.297, 15.534], [6.404, 9.473, 9.717], [3.272, 8.508, 12.444], [8.206, 0.493, 6.381], [6.148, 6.028, 7.828], [6.31, 5.916, 13.059], [6.993, 0.261, 7.476], [2.34, 8.004, 18.468], [2.9, 7.806, 11.047], [1.627, 2.932, 8.425], [8.802, 3.104, 6.904], [10.091, 9.444, 10.042], [5.395, 8.51, 7.409], [6.852, 3.969, 9.33], [8.905, 2.892, 10.845], [1.455, 0.91, 13.246], [9.749, 0.4, 6.895], [2.838, 5.842, 6.551], [2.227, 3.066, 9.933], [8.356, 6.155, 10.969], [9.482, 5.229, 11.714], [6.639, 9.308, 8.144], [1.596, 1.596, 6.205], [10.099, 3.739, 11.534], [2.412, 4.269, 6.265], [5.383, 0.114, 11.902], [6.813, 1.504, 10.232], [9.667, 7.594, 5.902], [8.064, 9.692, 5.386], [3.103, 5.851, 9.731], [0.899, 9.18, 9.146], [7.376, 5.182, 8.396], [8.41, 5.974, 9.353], [0.087, 3.181, 13.018], [3.343, 4.273, 9.959], [4.477, 6.451, 22.802], [4.147, 8.2, 24.613], [2.999, 9.951, 24.187], [6.956, 4.701, 24.567], [10.38, 4.575, 17.085], [9.4, 8.204, 24.611], [6.999, 9.954, 22.608], [0.233, 10.097, 19.083], [0.335, 1.201, 23.081], [6.409, 7.447, 13.609], [5.592, 4.7, 23.089], [8.449, 3.012, 18.845], [3.002, 2.95, 24.185], [1.704, 4.706, 24.563], [3.828, 1.346, 17.033], [7.005, 6.445, 22.606], [7.879, 5.777, 18.562], [7.104, 9.911, 20.525], [4.475, 2.951, 22.794], [4.473, 9.954, 22.803], [9.726, 6.454, 22.798], [1.702, 1.201, 24.553], [9.4, 4.706, 24.614], [1.735, 9.823, 20.486], [5.835, 8.212, 20.974], [8.255, 6.451, 24.19], [5.59, 1.203, 23.092], [9.398, 1.197, 24.609], [8.253, 2.952, 24.196], [5.71, 3.194, 19.078], [1.749, 2.955, 22.601], [1.778, 3.047, 20.536], [4.347, 4.678, 19.466], [7.005, 2.952, 22.609], [3.435, 10.412, 19.599], [9.725, 2.955, 22.805], [1.025, 1.208, 21.015], [9.496, 1.25, 18.512], [9.719, 9.951, 22.792], [6.958, 8.201, 24.559], [9.678, 4.648, 19.126], [1.749, 9.948, 22.6], [1.754, 6.45, 22.601], [7.182, 3.007, 20.457], [7.001, 6.447, 20.393], [4.144, 1.206, 24.613], [4.356, 8.468, 19.183], [3.002, 6.45, 24.189], [5.825, 4.743, 20.985], [4.838, 1.287, 18.842], [1.771, 6.5, 20.328], [9.059, 9.115, 15.155], [0.512, 4.646, 20.834], [6.556, 1.412, 17.624], [0.34, 4.705, 23.086], [3.102, 8.035, 20.736], [1.706, 8.203, 24.558], [6.472, 2.177, 15.086], [0.514, 2.778, 18.878], [8.253, 9.95, 24.189], [6.956, 1.205, 24.568], [9.744, 8.329, 18.696], [6.541, 9.377, 15.774], [4.146, 4.697, 24.608], [0.339, 8.205, 23.082], [5.588, 8.202, 23.089], [3.868, 4.165, 16.267], [5.866, 1.259, 20.893], [3.283, 2.741, 19.245], [8.41, 0.954, 20.202], [8.237, 8.227, 20.113], [8.677, 10.103, 17.609], [1.914, 10.047, 16.656], [3.071, 4.796, 20.96], [7.365, 4.22, 16.543], [3.896, 10.294, 14.763], [8.97, 1.996, 16.45], [9.572, 4.297, 15.116], [8.317, 4.758, 20.728], [0.009, 6.513, 19.148], [2.051, 3.642, 17.13], [0.084, 7.825, 14.531], [2.44, 7.698, 15.558], [1.096, 2.86, 15.258], [0.31, 5.731, 14.362], [3.263, 0.347, 12.265], [4.913, 3.747, 14.474], [5.928, 6.556, 16.326], [6.985, 4.682, 13.89], [8.062, 7.861, 17.369], [7.449, 6.118, 16.8], [4.921, 8.233, 14.886], [5.23, 6.528, 19.144], [5.85, 9.9, 19.005], [0.539, 8.191, 20.92], [7.301, 2.432, 16.523], [2.788, 1.724, 10.621]]}, "structure_after_r2SCAN": {"cell_angstrom": [10.5, 10.5, 30.0], "elements": "O Si Si O O Si Si O O Si O O O O O O Si Si O O O O O Si O O O O O Si O O Si Si Si O O O O O Si O Si O O Si O Si O O O O O O Si Si Si O Si O Si O O O O O Si Si Si O O O O O Hf O O O O O Hf O Hf O Hf O O O O Hf O O O O O Hf O Hf Hf O Hf O O Hf Hf O O O O Hf O O Hf O O Hf Hf O Hf Hf O Hf Hf O O O Hf O O O O Hf O Hf O O Hf Hf O O O O O O O O O O O Ce O O Ce Ce O O O Ce Ce O O O V Ce O O O V O", "tags": "1000100101101101111100110000111110100111001011001001100111001011001001112222122121212212112222211222212112121122122112121111112121122112221111111111111111111111111111111", "positions_angstrom": [[0.823, 3.699, 10.692], [0.858, 0.258, 6.773], [0.683, 7.931, 6.425], [0.767, 7.976, 8.055], [4.592, 5.924, 13.097], [5.648, 7.048, 6.68], [1.409, 3.101, 6.838], [2.471, 3.655, 13.984], [6.904, 7.275, 5.627], [3.013, 10.526, 15.963], [10.344, 9.147, 12.595], [8.52, 2.298, 8.301], [1.641, 5.677, 18.262], [-0.389, 8.417, 16.66], [2.857, 6.079, 8.145], [4.096, 7.044, 10.244], [1.238, 8.655, 16.622], [7.54, 9.558, 15.981], [6.752, 6.042, 11.266], [2.143, 9.05, 10.239], [10.346, 3.455, 6.58], [1.143, 9.414, 5.891], [3.644, 9.176, 16.661], [9.293, 9.225, 11.391], [4.306, 6.373, 6.024], [8.108, 4.556, 7.079], [7.948, 8.412, 7.712], [8.141, 2.042, 5.827], [8.008, 10.206, 11.577], [7.704, 2.62, 9.67], [8.725, 7.712, 11.302], [1.855, 6.502, 10.705], [1.108, 2.745, 13.875], [8.178, 8.204, 6.091], [6.551, 0.039, 10.912], [1.36, 10.481, 8.296], [1.685, 6.778, 5.897], [8.058, 6.564, 15.291], [6.356, 9.439, 9.709], [3.228, 8.452, 12.442], [8.206, 0.493, 6.381], [6.148, 6.028, 7.828], [6.177, 6.17, 12.78], [6.993, 0.261, 7.476], [1.663, 8.366, 18.171], [2.846, 7.788, 11.041], [1.627, 2.932, 8.425], [8.802, 3.104, 6.904], [10.057, 9.506, 9.972], [5.395, 8.51, 7.409], [6.852, 3.969, 9.33], [8.807, 2.835, 10.845], [1.427, 1.302, 13.206], [9.749, 0.4, 6.895], [2.838, 5.842, 6.551], [2.137, 3.129, 9.94], [8.299, 6.26, 10.854], [9.31, 5.25, 11.642], [6.639, 9.308, 8.144], [1.596, 1.596, 6.205], [9.948, 3.772, 11.482], [2.412, 4.269, 6.265], [5.224, 0.045, 11.85], [6.692, 1.49, 10.18], [9.667, 7.594, 5.902], [8.064, 9.692, 5.386], [3.058, 5.868, 9.72], [0.899, 9.18, 9.146], [7.376, 5.182, 8.396], [8.444, 6.024, 9.265], [-0.226, 3.305, 13.012], [3.27, 4.305, 10.021], [3.739, 6.804, 22.41], [3.409, 8.553, 24.221], [2.26, 10.304, 23.795], [6.218, 5.054, 24.175], [9.565, 4.927, 16.84], [8.662, 8.556, 24.218], [6.261, 10.307, 22.215], [-0.373, 10.487, 18.702], [-0.403, 1.554, 22.689], [6.402, 7.703, 13.276], [4.854, 5.053, 22.696], [7.711, 3.369, 18.459], [2.264, 3.303, 23.793], [0.966, 5.059, 24.171], [3.412, 1.423, 16.625], [6.266, 6.798, 22.213], [7.197, 6.158, 18.244], [6.399, 10.267, 20.145], [3.737, 3.304, 22.402], [3.735, 10.306, 22.41], [8.988, 6.807, 22.405], [0.964, 1.554, 24.161], [8.661, 5.059, 24.222], [1.076, 10.196, 20.122], [5.117, 8.543, 20.594], [7.517, 6.804, 23.798], [4.852, 1.556, 22.7], [8.659, 1.55, 24.217], [7.515, 3.305, 23.803], [5.048, 3.529, 18.585], [1.011, 3.308, 22.209], [1.114, 3.41, 20.122], [3.635, 4.995, 18.867], [6.267, 3.304, 22.217], [2.756, 10.746, 19.223], [8.987, 3.308, 22.413], [0.336, 1.573, 20.625], [8.872, 1.612, 18.198], [8.981, 10.304, 22.4], [6.22, 8.553, 24.167], [8.98, 4.994, 18.857], [1.011, 10.301, 22.208], [1.016, 6.803, 22.208], [6.418, 3.388, 20.075], [6.254, 6.787, 20.032], [3.406, 1.558, 24.221], [3.684, 8.765, 18.841], [2.263, 6.803, 23.796], [5.088, 5.052, 20.53], [4.13, 1.6, 18.48], [1.085, 6.85, 20.002], [8.548, 9.298, 14.753], [-0.187, 4.994, 20.506], [6.055, 1.584, 17.499], [-0.398, 5.058, 22.694], [2.404, 8.386, 20.42], [0.968, 8.556, 24.165], [5.628, 2.637, 15.107], [-0.192, 3.197, 18.528], [7.515, 10.303, 23.797], [6.217, 1.558, 24.176], [9.123, 8.706, 18.461], [6.089, 9.83, 15.352], [3.408, 5.05, 24.216], [-0.399, 8.557, 22.69], [4.849, 8.555, 22.697], [3.469, 4.709, 16.618], [5.173, 1.618, 20.49], [2.581, 3.054, 18.817], [7.772, 1.24, 19.831], [7.505, 8.581, 19.72], [8.178, 10.462, 17.183], [1.421, 10.228, 16.158], [2.394, 5.15, 20.463], [6.567, 4.644, 16.281], [3.482, 10.424, 14.386], [8.226, 2.416, 16.123], [8.769, 4.425, 14.738], [7.592, 5.096, 20.399], [-0.712, 6.852, 18.838], [1.184, 4.403, 16.651], [-0.433, 7.87, 14.359], [1.611, 7.721, 15.35], [0.414, 2.793, 15.367], [-0.101, 5.64, 14.448], [2.989, 0.315, 12.149], [4.443, 4.461, 14.748], [5.347, 6.845, 15.839], [6.91, 4.939, 13.57], [7.406, 8.232, 17.001], [6.87, 6.517, 16.502], [4.755, 8.526, 14.346], [4.544, 6.867, 18.722], [5.135, 10.186, 18.642], [-0.198, 8.586, 20.502], [6.595, 2.823, 16.505], [2.732, 1.813, 10.637]]}, "run_times": ["melt and quench of 2 cells with the learned potential PET-MAD, 64 runs (169 atoms): 2,076 to 7,426 s each on 4 vCPUs (AMD EPYC, Intel Xeon).", "r²SCAN relaxation, 126 runs (169 atoms): 527 to 4,284 s each on 16 vCPUs (AMD EPYC, Intel Xeon).", "HSE06 single point, 4 runs (169 atoms): 1,064 to 1,341 s each on 16 vCPUs (AMD EPYC, Intel Xeon).", "r²SCAN relaxation, with no result as it passed its time limit: 21,604 s on 16 vCPUs (Intel Xeon)."]}